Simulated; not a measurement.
{"material": "amorphous Zn₀.₆Hf₀.₄O₁.₄ on Si", "family": "amorphous insulators on silicon, germanium and other cubic channels", "design": {"channel": "Si", "host": "Zn", "guest": "Hf", "share": 0.4, "nitrogen": 0}, "what": "one periodic stack of amorphous Zn₀.₆Hf₀.₄O₁.₄ and Si(001), with two interfaces", "formula": "Hf22Zn33O93Si88", "method": "A stack is periodic, with two abrupt interfaces on Si(001), and has no native oxide, interlayer, hydrogen or fixed charge. The insulator has just enough extra anions to take the electrons of the faces' cut bonds. The insulator was melted and quenched between the faces by the learned potential PET-MAD, with every mass set to 25 u, under restraints that keep the channel whole, its back bonds free of anions, the anions apart and the film unpolarised. Then r²SCAN relaxed it for up to about eight steps at one k-point, with the channel's inner planes held, and lined up the two sides by the potentials at their atoms. The insulator's edges are medians over 6 cells of the glass alone, which PET-MAD quenched and r²SCAN relaxed. They are from PBE0 with 1/ε∞ of exact exchange, in one snapshot of PET-MAD's zero-point and 300 K vibrations. The channel's edges are HSE06's at r²SCAN's lattice, with the valence edge raised as spin–orbit coupling raises r²SCAN's. The code is our DFT code, but for the channel's lattice and spin–orbit shift and the glass's ε∞, which are VASP's.", "check_against_measurements": {"summary": "This method failed its check, against internal photoemission from one group on 12 channels and photoemission from seven groups on silicon. Between channels, a change in the insulator's conduction edge over the channel's valence edge was 0.68 eV off (root mean square), where 0.5 was allowed and predicting no change gives 0.70. A change of insulator was 0.69 eV off for electrons, against 0.64, and 0.87 for holes, against 0.92. Without silica, both were about twice as far off as predicting no change. Against internal photoemission, the conduction edges of insulators other than silica lay 0.5 eV too low on silicon, on average, and 0.5 eV too high on germanium. Barriers for holes were 0.7 eV too high on average, and Al₂O₃'s and HfO₂'s on silicon 0.9 to 2.3 eV too high. Nine of the alloy channels weren't compared, SiGe among them. The channel's gap, which the barrier for electrons subtracts, is unchecked, as are the density, the permittivity and the bonds.", "properties": {}}, "caveats": ["The potential feels no long-range field, and it sets where the ions near the interface end up, and so the interface's dipole. Melting eight pairs again in r²SCAN moved their mean barriers by up to 0.7 eV, and the standard errors leave that out.", "A stack has a gap if r²SCAN gives it over 0.3 eV at its one k-point. The others are averaged in, and the mean is unsound if they are the majority.", "By our own rule, a cell is partly crystallised if its cations' strongest Bragg peak is over half a perfect crystal's. Glassy ones have 0.15 to 0.4 of it, and some lie between.", "The hybrid's gaps of these glasses can miss those of real films by about 2 eV either way. Silica's is 9.9 eV against a measured 8.9 (Afanas'ev and Stesmans, 2000)."], "this_stack": {"electron_barrier_ev": 0.214, "hole_barrier_ev": 3.286, "r2scan_gap_at_one_k_point_ev": 0.962}, "mean_of_all_stacks": {"electron_barrier_ev": 0.155, "hole_barrier_ev": 3.345, "percent_with_a_gap": 100.0}, "partly_crystallised": false, "strongest_bragg_peak_of_the_cations": 0.182, "mean_atom_of_the_channel_faces": {"bonds_to_insulator_anions": 2.062, "bonds_to_insulator_cations": 0.062, "bonds_along_the_face": 0.0, "share_with_under_four_bonds": 0.0}, "largest_force_left_ev_angstrom": 0.095, "quench_ps": 15.3, "structure_from_learned_potential": {"lattice_angstrom": [[10.88, 0.0, 0.0], [0.0, 10.88, 0.0], [0.0, 0.0, 31.584]], "sites_fractional": [["Si", 0.9823, 0.988, 0.4263], ["Si", 0.2714, 0.2841, 0.4279], ["Si", 0.0206, 0.5169, 0.4276], ["Si", 0.2161, 0.739, 0.4455], ["Si", 0.507, 0.0211, 0.4335], ["Si", 0.7249, 0.2175, 0.4294], ["Si", 0.4817, 0.4911, 0.4282], ["Si", 0.7802, 0.7602, 0.4334], ["Si", 0.1287, 0.3808, 0.3843], ["Si", 0.3731, 0.129, 0.3882], ["Si", 0.1312, 0.8747, 0.3878], ["Si", 0.3649, 0.6358, 0.39], ["Si", 0.6262, 0.3752, 0.3893], ["Si", 0.8673, 0.1207, 0.3844], ["Si", 0.6217, 0.8698, 0.3942], ["Si", 0.877, 0.6248, 0.386], ["Si", 0.9989, 0.2499, 0.3445], ["Si", 0.2509, 0.0019, 0.3449], ["Si", 0.0036, 0.7525, 0.3441], ["Si", 0.2545, 0.507, 0.3434], ["Si", 0.5014, 0.2513, 0.3448], ["Si", 0.742, 0.992, 0.3448], ["Si", 0.499, 0.75, 0.3471], ["Si", 0.7493, 0.4987, 0.345], ["Si", 0.125, 0.125, 0.3014], ["Si", 0.375, 0.375, 0.3014], ["Si", 0.125, 0.625, 0.3014], ["Si", 0.375, 0.875, 0.3014], ["Si", 0.625, 0.125, 0.3014], ["Si", 0.875, 0.375, 0.3014], ["Si", 0.625, 0.625, 0.3014], ["Si", 0.875, 0.875, 0.3014], ["Si", 0.0, 0.0, 0.2584], ["Si", 0.25, 0.25, 0.2584], ["Si", 0.0, 0.5, 0.2584], ["Si", 0.25, 0.75, 0.2584], ["Si", 0.5, 0.0, 0.2584], ["Si", 0.75, 0.25, 0.2584], ["Si", 0.5, 0.5, 0.2584], ["Si", 0.75, 0.75, 0.2584], ["Si", 0.125, 0.375, 0.2153], ["Si", 0.375, 0.125, 0.2153], ["Si", 0.125, 0.875, 0.2153], ["Si", 0.375, 0.625, 0.2153], ["Si", 0.625, 0.375, 0.2153], ["Si", 0.875, 0.125, 0.2153], ["Si", 0.625, 0.875, 0.2153], ["Si", 0.875, 0.625, 0.2153], ["Si", 0.0, 0.25, 0.1722], ["Si", 0.25, 0.0, 0.1722], ["Si", 0.0, 0.75, 0.1722], ["Si", 0.25, 0.5, 0.1722], ["Si", 0.5, 0.25, 0.1722], ["Si", 0.75, 0.0, 0.1722], ["Si", 0.5, 0.75, 0.1722], ["Si", 0.75, 0.5, 0.1722], ["Si", 0.125, 0.125, 0.1292], ["Si", 0.375, 0.375, 0.1292], ["Si", 0.125, 0.625, 0.1292], ["Si", 0.375, 0.875, 0.1292], ["Si", 0.625, 0.125, 0.1292], ["Si", 0.875, 0.375, 0.1292], ["Si", 0.625, 0.625, 0.1292], ["Si", 0.875, 0.875, 0.1292], ["Si", 0.9995, 0.9993, 0.086], ["Si", 0.2508, 0.2537, 0.0856], ["Si", 0.9979, 0.5006, 0.0837], ["Si", 0.2538, 0.7512, 0.0848], ["Si", 0.5045, 0.9948, 0.0835], ["Si", 0.7517, 0.2533, 0.0864], ["Si", 0.495, 0.5039, 0.0855], ["Si", 0.753, 0.7514, 0.0822], ["Si", 0.133, 0.3836, 0.0404], ["Si", 0.3759, 0.1255, 0.0438], ["Si", 0.1256, 0.8759, 0.0429], ["Si", 0.3798, 0.6311, 0.0386], ["Si", 0.6229, 0.3789, 0.0448], ["Si", 0.8835, 0.134, 0.0432], ["Si", 0.6358, 0.8789, 0.0348], ["Si", 0.8782, 0.6251, 0.037], ["Si", 0.0379, 0.23, 0.9997], ["Si", 0.2365, 0.0175, 0.0008], ["Si", 0.0214, 0.7446, 0.9947], ["Si", 0.2278, 0.5347, 0.9947], ["Si", 0.5147, 0.2384, 0.0024], ["Si", 0.7398, 0.0483, 0.9959], ["Si", 0.532, 0.7252, 0.9926], ["Si", 0.7291, 0.5073, 0.9972], ["O", 0.8796, 0.5863, 0.7962], ["O", 0.2818, 0.0032, 0.87], ["O", 0.1623, 0.7318, 0.6279], ["O", 0.2541, 0.9359, 0.6542], ["Zn", 0.0124, 0.5091, 0.7563], ["Hf", 0.831, 0.6583, 0.685], ["O", 0.3465, 0.6708, 0.5772], ["O", 0.5305, 0.041, 0.6595], ["O", 0.513, 0.3917, 0.626], ["O", 0.7721, 0.1715, 0.5929], ["O", 0.9234, 0.0245, 0.6857], ["Zn", 0.5646, 0.3592, 0.5704], ["O", 0.9207, 0.7764, 0.6398], ["Zn", 0.2731, 0.323, 0.5262], ["O", 0.5039, 0.0075, 0.8117], ["O", 0.5385, 0.5499, 0.472], ["Hf", 0.3784, 0.5816, 0.7515], ["O", 0.9896, 0.3449, 0.7255], ["O", 0.2815, 0.4798, 0.951], ["Hf", 0.9168, 0.4491, 0.8446], ["Zn", 0.2222, 0.0883, 0.7803], ["O", 0.8075, 0.0705, 0.9498], ["O", 0.9716, 0.8221, 0.9557], ["O", 0.3431, 0.2028, 0.8064], ["O", 0.716, 0.4616, 0.8438], ["O", 0.0168, 0.0781, 0.467], ["Zn", 0.8221, 0.2587, 0.9382], ["O", 0.5219, 0.2774, 0.8721], ["Hf", 0.349, 0.8318, 0.611], ["Hf", 0.8601, 0.7381, 0.8397], ["Zn", 0.9146, 0.9526, 0.9218], ["Hf", 0.5574, 0.8749, 0.6996], ["O", 0.4311, 0.2394, 0.7062], ["Zn", 0.0471, 0.5158, 0.5244], ["Zn", 0.2153, 0.5544, 0.5974], ["Zn", 0.0246, 0.1765, 0.7374], ["O", 0.8825, 0.5937, 0.8826], ["Zn", 0.1498, 0.1593, 0.6046], ["Zn", 0.6121, 0.17, 0.6943], ["Zn", 0.5922, 0.6631, 0.6103], ["Zn", 0.0429, 0.3965, 0.67], ["Hf", 0.6769, 0.285, 0.8387], ["O", 0.1023, 0.6343, 0.4461], ["O", 0.7188, 0.3004, 0.6871], ["O", 0.9966, 0.2693, 0.5395], ["O", 0.9955, 0.2734, 0.9523], ["O", 0.4674, 0.8128, 0.8515], ["O", 0.0416, 0.777, 0.8261], ["O", 0.0205, 0.0534, 0.8786], ["Zn", 0.7118, 0.5366, 0.9042], ["O", 0.2053, 0.2475, 0.4728], ["O", 0.7794, 0.8567, 0.7948], ["O", 0.721, 0.5877, 0.6415], ["Hf", 0.8918, 0.3403, 0.5811], ["Zn", 0.1583, 0.6359, 0.68], ["O", 0.2908, 0.209, 0.6385], ["Hf", 0.3678, 0.8701, 0.91], ["Zn", 0.1518, 0.0871, 0.5033], ["Hf", 0.4115, 0.0374, 0.5393], ["O", 0.3114, 0.6903, 0.4843], ["O", 0.1243, 0.6384, 0.9821], ["O", 0.0505, 0.3225, 0.863], ["Hf", 0.4886, 0.6231, 0.8466], ["Hf", 0.3311, 0.0815, 0.6866], ["Zn", 0.2021, 0.7756, 0.5313], ["O", 0.4174, 0.9729, 0.7308], ["Hf", 0.3969, 0.863, 0.7886], ["O", 0.102, 0.2072, 0.7993], ["O", 0.2987, 0.4208, 0.7697], ["O", 0.3253, 0.4875, 0.8572], ["O", 0.8051, 0.8747, 0.8807], ["Zn", 0.1103, 0.7839, 0.7668], ["Zn", 0.4383, 0.3064, 0.7656], ["Zn", 0.7089, 0.2111, 0.5278], ["O", 0.7309, 0.3959, 0.5463], ["O", 0.2178, 0.4908, 0.5395], ["O", 0.7915, 0.2407, 0.4752], ["O", 0.9812, 0.4449, 0.4715], ["O", 0.042, 0.02, 0.6116], ["O", 0.4545, 0.5005, 0.6997], ["Zn", 0.9704, 0.7708, 0.4893], ["O", 0.8544, 0.3139, 0.799], ["Hf", 0.3994, 0.3995, 0.9122], ["Hf", 0.3733, 0.368, 0.6625], ["O", 0.6075, 0.2709, 0.7784], ["Zn", 0.1101, 0.2035, 0.9092], ["Zn", 0.1903, 0.6411, 0.8457], ["O", 0.2768, 0.9127, 0.5576], ["Hf", 0.9401, 0.1626, 0.8317], ["O", 0.2332, 0.7646, 0.8874], ["O", 0.6156, 0.1223, 0.4438], ["O", 0.0936, 0.5021, 0.8146], ["Zn", 0.893, 0.1184, 0.6358], ["Zn", 0.7015, 0.5596, 0.7842], ["Hf", 0.642, 0.9157, 0.8541], ["O", 0.9954, 0.5659, 0.6932], ["O", 0.2142, 0.4688, 0.6512], ["O", 0.5295, 0.5307, 0.9004], ["O", 0.2558, 0.1503, 0.5476], ["O", 0.0391, 0.7008, 0.5382], ["O", 0.477, 0.7696, 0.9477], ["O", 0.5265, 0.5406, 0.7915], ["O", 0.3762, 0.3867, 0.4413], ["O", 0.2949, 0.9574, 0.959], ["O", 0.8878, 0.8732, 0.4454], ["Zn", 0.6951, 0.5587, 0.5115], ["Zn", 0.1324, 0.9057, 0.8588], ["O", 0.4623, 0.297, 0.9596], ["O", 0.7598, 0.4296, 0.9533], ["Zn", 0.6307, 0.0932, 0.7795], ["O", 0.7289, 0.0926, 0.8341], ["O", 0.2795, 0.2573, 0.8863], ["O", 0.4985, 0.7753, 0.6477], ["O", 0.1389, 0.1243, 0.983], ["Hf", 0.0503, 0.9006, 0.6588], ["O", 0.6359, 0.6185, 0.9804], ["O", 0.7488, 0.5299, 0.7251], ["O", 0.9235, 0.0684, 0.7747], ["O", 0.3363, 0.6846, 0.8064], ["O", 0.4332, 0.3977, 0.5333], ["O", 0.001, 0.2725, 0.629], ["O", 0.5752, 0.6237, 0.5523], ["O", 0.7317, 0.8047, 0.7036], ["O", 0.1464, 0.8488, 0.4759], ["O", 0.7861, 0.6902, 0.4799], ["O", 0.4849, 0.7561, 0.7437], ["Hf", 0.8447, 0.9323, 0.741], ["O", 0.6637, 0.7071, 0.8454], ["O", 0.9916, 0.8222, 0.7217], ["O", 0.5229, 0.0012, 0.8949], ["O", 0.6751, 0.0199, 0.7276], ["O", 0.4436, 0.9915, 0.4796], ["O", 0.1808, 0.1071, 0.7188], ["Hf", 0.4115, 0.1253, 0.8612], ["Hf", 0.4126, 0.576, 0.5244], ["Zn", 0.9715, 0.262, 0.4797], ["Zn", 0.61, 0.0804, 0.6058], ["Zn", 0.9882, 0.6797, 0.5966], ["O", 0.6232, 0.1414, 0.9894], ["O", 0.9706, 0.5053, 0.584], ["O", 0.4938, 0.938, 0.5831], ["O", 0.8316, 0.2741, 0.8772], ["Hf", 0.2143, 0.3511, 0.8273], ["O", 0.219, 0.6693, 0.734], ["Zn", 0.6318, 0.458, 0.6787], ["O", 0.5503, 0.1646, 0.5516], ["O", 0.2227, 0.9146, 0.7882], ["Zn", 0.8066, 0.3465, 0.7378]]}, "structure_after_r2scan": {"lattice_angstrom": [[10.88, 0.0, 0.0], [0.0, 10.88, 0.0], [0.0, 0.0, 31.584]], "sites_fractional": [["Si", 0.9691, 0.9874, 0.4268], ["Si", 0.2664, 0.2782, 0.4281], ["Si", 0.0176, 0.5205, 0.4292], ["Si", 0.2129, 0.7442, 0.4458], ["Si", 0.5039, 0.0232, 0.434], ["Si", 0.7185, 0.2198, 0.426], ["Si", 0.4729, 0.4849, 0.429], ["Si", 0.7729, 0.7572, 0.4331], ["Si", 0.1259, 0.3826, 0.3857], ["Si", 0.3698, 0.1268, 0.3879], ["Si", 0.1243, 0.8763, 0.3902], ["Si", 0.3586, 0.6343, 0.3928], ["Si", 0.6191, 0.3767, 0.3884], ["Si", 0.8607, 0.1192, 0.3832], ["Si", 0.6161, 0.8699, 0.3949], ["Si", 0.8733, 0.6237, 0.3862], ["Si", 0.9976, 0.2498, 0.345], ["Si", 0.247, 0.9985, 0.3451], ["Si", 0.0023, 0.7515, 0.3446], ["Si", 0.2532, 0.5058, 0.3439], ["Si", 0.4983, 0.2491, 0.3443], ["Si", 0.7381, 0.9885, 0.3441], ["Si", 0.4944, 0.7468, 0.3477], ["Si", 0.7474, 0.4976, 0.3446], ["Si", 0.125, 0.125, 0.3014], ["Si", 0.375, 0.375, 0.3014], ["Si", 0.125, 0.625, 0.3014], ["Si", 0.375, 0.875, 0.3014], ["Si", 0.625, 0.125, 0.3014], ["Si", 0.875, 0.375, 0.3014], ["Si", 0.625, 0.625, 0.3014], ["Si", 0.875, 0.875, 0.3014], ["Si", 0.0, 0.0, 0.2584], ["Si", 0.25, 0.25, 0.2584], ["Si", 0.0, 0.5, 0.2584], ["Si", 0.25, 0.75, 0.2584], ["Si", 0.5, 0.0, 0.2584], ["Si", 0.75, 0.25, 0.2584], ["Si", 0.5, 0.5, 0.2584], ["Si", 0.75, 0.75, 0.2584], ["Si", 0.125, 0.375, 0.2153], ["Si", 0.375, 0.125, 0.2153], ["Si", 0.125, 0.875, 0.2153], ["Si", 0.375, 0.625, 0.2153], ["Si", 0.625, 0.375, 0.2153], ["Si", 0.875, 0.125, 0.2153], ["Si", 0.625, 0.875, 0.2153], ["Si", 0.875, 0.625, 0.2153], ["Si", 0.0, 0.25, 0.1722], ["Si", 0.25, 0.0, 0.1722], ["Si", 0.0, 0.75, 0.1722], ["Si", 0.25, 0.5, 0.1722], ["Si", 0.5, 0.25, 0.1722], ["Si", 0.75, 0.0, 0.1722], ["Si", 0.5, 0.75, 0.1722], ["Si", 0.75, 0.5, 0.1722], ["Si", 0.125, 0.125, 0.1292], ["Si", 0.375, 0.375, 0.1292], ["Si", 0.125, 0.625, 0.1292], ["Si", 0.375, 0.875, 0.1292], ["Si", 0.625, 0.125, 0.1292], ["Si", 0.875, 0.375, 0.1292], ["Si", 0.625, 0.625, 0.1292], ["Si", 0.875, 0.875, 0.1292], ["Si", 0.002, 0.9964, 0.0867], ["Si", 0.2528, 0.2507, 0.0862], ["Si", 0.0003, 0.4981, 0.0845], ["Si", 0.2544, 0.7498, 0.0855], ["Si", 0.5059, 0.9926, 0.0845], ["Si", 0.754, 0.2504, 0.0874], ["Si", 0.4963, 0.5022, 0.0869], ["Si", 0.755, 0.7483, 0.083], ["Si", 0.1343, 0.3789, 0.0415], ["Si", 0.3769, 0.121, 0.0449], ["Si", 0.1259, 0.8724, 0.0434], ["Si", 0.3801, 0.6269, 0.0404], ["Si", 0.6239, 0.3755, 0.0474], ["Si", 0.8841, 0.129, 0.0447], ["Si", 0.6357, 0.8749, 0.0363], ["Si", 0.8801, 0.6209, 0.0382], ["Si", 0.0372, 0.2248, 0.0021], ["Si", 0.238, 0.0129, 0.0024], ["Si", 0.0238, 0.7376, 0.9964], ["Si", 0.2309, 0.5285, 0.9972], ["Si", 0.5179, 0.235, 0.0059], ["Si", 0.7397, 0.0423, 0.9988], ["Si", 0.5332, 0.7188, 0.9963], ["Si", 0.7305, 0.5015, 0.0005], ["O", 0.8889, 0.5715, 0.7982], ["O", 0.2835, 0.9866, 0.8706], ["O", 0.1594, 0.7207, 0.6312], ["O", 0.2506, 0.9235, 0.6573], ["Zn", 0.04, 0.506, 0.7598], ["Hf", 0.8177, 0.6448, 0.6843], ["O", 0.351, 0.6534, 0.5831], ["O", 0.5284, 0.032, 0.6629], ["O", 0.5066, 0.3754, 0.6286], ["O", 0.7602, 0.163, 0.6007], ["O", 0.9221, 0.0083, 0.6848], ["Zn", 0.5518, 0.3477, 0.5723], ["O", 0.9084, 0.7668, 0.639], ["Zn", 0.2606, 0.3104, 0.5259], ["O", 0.5086, 0.99, 0.8141], ["O", 0.5265, 0.5408, 0.4739], ["Hf", 0.3694, 0.5636, 0.7542], ["O", 0.9983, 0.3487, 0.7294], ["O", 0.2848, 0.4744, 0.9531], ["Hf", 0.9168, 0.4367, 0.8465], ["Zn", 0.2237, 0.0739, 0.7829], ["O", 0.8052, 0.0578, 0.9519], ["O", 0.9773, 0.8102, 0.9557], ["O", 0.3445, 0.1867, 0.8102], ["O", 0.7108, 0.4512, 0.8443], ["O", 0.0016, 0.0756, 0.4678], ["Zn", 0.8184, 0.2484, 0.9409], ["O", 0.5226, 0.2639, 0.8759], ["Hf", 0.3454, 0.8207, 0.6134], ["Hf", 0.8628, 0.7254, 0.8397], ["Zn", 0.9064, 0.9372, 0.9238], ["Hf", 0.5551, 0.8665, 0.7015], ["O", 0.4255, 0.2305, 0.7079], ["Zn", 0.0341, 0.5032, 0.5273], ["Zn", 0.2093, 0.5484, 0.5999], ["Zn", 0.0319, 0.1806, 0.7426], ["O", 0.8753, 0.5802, 0.8842], ["Zn", 0.1452, 0.1467, 0.6027], ["Zn", 0.6143, 0.1605, 0.6952], ["Zn", 0.5754, 0.6486, 0.6106], ["Zn", 0.0293, 0.3857, 0.6693], ["Hf", 0.6741, 0.2742, 0.8409], ["O", 0.0879, 0.6462, 0.4494], ["O", 0.7142, 0.2969, 0.6937], ["O", 0.9808, 0.2617, 0.5393], ["O", 0.992, 0.2659, 0.9548], ["O", 0.4684, 0.7948, 0.8558], ["O", 0.0456, 0.7645, 0.83], ["O", 0.0162, 0.0379, 0.881], ["Zn", 0.7129, 0.5218, 0.907], ["O", 0.2033, 0.2293, 0.4724], ["O", 0.8023, 0.8461, 0.7949], ["O", 0.701, 0.5742, 0.6439], ["Hf", 0.8709, 0.3214, 0.5807], ["Zn", 0.1439, 0.6212, 0.6818], ["O", 0.2834, 0.1947, 0.6401], ["Hf", 0.3681, 0.8557, 0.9131], ["Zn", 0.1576, 0.0511, 0.4953], ["Hf", 0.4033, 0.0288, 0.5402], ["O", 0.2971, 0.6866, 0.4881], ["O", 0.1273, 0.6316, 0.9847], ["O", 0.0481, 0.3055, 0.8661], ["Hf", 0.4884, 0.6061, 0.847], ["Hf", 0.3285, 0.0707, 0.6887], ["Zn", 0.1866, 0.7709, 0.5326], ["O", 0.4165, 0.9637, 0.734], ["Hf", 0.3956, 0.8506, 0.7909], ["O", 0.1039, 0.1916, 0.8035], ["O", 0.2943, 0.4024, 0.7735], ["O", 0.3305, 0.4725, 0.8593], ["O", 0.7976, 0.8519, 0.8834], ["Zn", 0.1037, 0.7752, 0.7695], ["Zn", 0.4351, 0.2899, 0.7674], ["Zn", 0.6686, 0.2207, 0.5145], ["O", 0.7124, 0.3807, 0.5452], ["O", 0.2044, 0.4802, 0.5429], ["O", 0.784, 0.2562, 0.471], ["O", 0.9811, 0.4421, 0.4721], ["O", 0.0402, 0.0068, 0.6115], ["O", 0.4429, 0.4889, 0.7016], ["Zn", 0.9628, 0.7571, 0.4882], ["O", 0.8545, 0.3019, 0.8016], ["Hf", 0.4019, 0.3908, 0.9151], ["Hf", 0.3639, 0.3543, 0.6634], ["O", 0.6014, 0.2535, 0.7824], ["Zn", 0.1061, 0.1904, 0.9129], ["Zn", 0.1891, 0.6308, 0.8493], ["O", 0.277, 0.8951, 0.5598], ["Hf", 0.9367, 0.1484, 0.8342], ["O", 0.2324, 0.7506, 0.8918], ["O", 0.6101, 0.1279, 0.4468], ["O", 0.0977, 0.4889, 0.8218], ["Zn", 0.8929, 0.1053, 0.6361], ["Zn", 0.6986, 0.5592, 0.7875], ["Hf", 0.639, 0.9025, 0.8564], ["O", 0.9781, 0.5533, 0.6852], ["O", 0.2074, 0.4574, 0.6531], ["O", 0.5322, 0.5231, 0.9023], ["O", 0.2467, 0.1343, 0.5467], ["O", 0.0269, 0.6948, 0.5394], ["O", 0.4771, 0.7601, 0.9511], ["O", 0.5178, 0.5209, 0.7917], ["O", 0.37, 0.3798, 0.444], ["O", 0.2957, 0.9531, 0.9601], ["O", 0.8802, 0.8688, 0.4468], ["Zn", 0.6837, 0.5518, 0.5104], ["Zn", 0.1294, 0.8922, 0.8651], ["O", 0.4653, 0.2933, 0.9628], ["O", 0.76, 0.4215, 0.9569], ["Zn", 0.635, 0.0792, 0.782], ["O", 0.7309, 0.0785, 0.837], ["O", 0.2798, 0.2437, 0.8904], ["O", 0.4957, 0.7689, 0.6501], ["O", 0.1397, 0.1203, 0.9849], ["Hf", 0.0464, 0.8839, 0.6573], ["O", 0.6367, 0.6122, 0.984], ["O", 0.7426, 0.5262, 0.7289], ["O", 0.9227, 0.0654, 0.7746], ["O", 0.3334, 0.6721, 0.8085], ["O", 0.4183, 0.3892, 0.5359], ["O", 0.9925, 0.2632, 0.6284], ["O", 0.5672, 0.6138, 0.5523], ["O", 0.7287, 0.7951, 0.7062], ["O", 0.1497, 0.8634, 0.4794], ["O", 0.7762, 0.6842, 0.4794], ["O", 0.472, 0.7429, 0.7445], ["Hf", 0.8494, 0.9264, 0.7399], ["O", 0.6623, 0.6949, 0.8364], ["O", 0.9985, 0.8135, 0.7215], ["O", 0.5235, 0.9877, 0.8975], ["O", 0.6768, 0.0103, 0.7295], ["O", 0.4385, 0.9897, 0.4798], ["O", 0.1829, 0.1031, 0.7225], ["Hf", 0.4108, 0.1129, 0.8648], ["Hf", 0.4007, 0.5672, 0.526], ["Zn", 0.9663, 0.2554, 0.4791], ["Zn", 0.6059, 0.0698, 0.6059], ["Zn", 0.9572, 0.664, 0.595], ["O", 0.628, 0.1409, 0.9917], ["O", 0.9383, 0.4939, 0.5822], ["O", 0.4864, 0.9373, 0.5866], ["O", 0.8281, 0.264, 0.8795], ["Hf", 0.2141, 0.3355, 0.8318], ["O", 0.1836, 0.6228, 0.7411], ["Zn", 0.6208, 0.447, 0.6828], ["O", 0.5415, 0.1569, 0.5501], ["O", 0.2228, 0.8993, 0.7883], ["Zn", 0.8137, 0.35, 0.7407]]}, "definitions": "The barrier for holes is the channel's valence edge less the insulator's, and that for electrons is the insulator's conduction edge less the channel's. By our own rule, the glass's valence edge passes over one filled level for every 20 anions, which in oxides usually puts it 0.2 to 0.7 eV under the highest, and with nitrogen can put it further. Its conduction edge passes over up to as many empty levels that are spread over fewer than ten atoms.", "run_times": ["r²SCAN and HSE06 on the channel's crystal in our DFT code (8 atoms): 26 s on 16 vCPUs (Intel Xeon).", "melt, quench and vibrations of the glass with PET-MAD, 6 runs (120 atoms): 1,424 to 3,411 s each on 4 vCPUs (AMD EPYC, Intel Xeon).", "r²SCAN relaxation of the glass in our DFT code, 6 runs (120 atoms): 256 to 557 s each on 16 vCPUs (AMD EPYC, Intel Xeon).", "levels of the glass in our DFT code, once with HSE06 and twice with dielectric-dependent PBE0, 6 runs (120 atoms): 662 to 1,218 s each on 16 vCPUs (AMD EPYC, Intel Xeon).", "melt and quench of the insulator on the channel with PET-MAD, 10 runs (236 atoms): 957 to 4,387 s each on 16 vCPUs (AMD EPYC, Intel Xeon).", "r²SCAN relaxation of the stack in our DFT code, 10 runs (236 atoms): 171 to 645 s each on 16 vCPUs (AMD EPYC, Intel Xeon)."]}